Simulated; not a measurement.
{"formula": "C5H4BrNO", "space_group": "Pna2_1", "property": "band gap under pressure", "method": {"name": "r²SCAN+rVV10, from cells of slightly less and more volume with the shape and atoms relaxed, at 0 K", "program": "dft", "known_error": "In our tests of r²SCAN on nine mostly stiff crystals without moments, the gap's dE/d ln V was on average 1.0 eV from the measured one and its dE/dP 7 meV per GPa, though a soft crystal's error per GPa can be many times that."}, "notes": ["Its molecules, chains or layers are only weakly bound to one another, so the modulus, and any slope per GPa, is rough.", "The remaining notes are on the crystal's structure and ground state.", "In a crystal of molecules, the gap in r²SCAN+rVV10 was typically 35 to 45% narrower than by G₀W₀ in our tests."], "caution": "Some of these results are doubtful; see the notes after them.", "values": {"gap_slope_with_pressure_meV_per_GPa": -92.6, "gap_slope_with_log_volume_eV": 1.12, "least_direct_gap_slope_with_log_volume_eV": 0.67, "hydrostatic_bulk_modulus_GPa": 12.1}, "structure": {"cell": {"a": 11.43, "b": 12.667, "c": 3.832}, "sites": [["C", "4a", 0.0586, 0.1108, 0], ["C", "4a", 0.1104, 0.2669, 0.259], ["C", "4a", 0.1745, 0.0858, 0.9348], ["C", "4a", 0.2305, 0.2499, 0.2077], ["C", "4a", 0.2391, 0.656, 0.5385], ["H", "4a", -0.0132, 0.0599, 0.923], ["H", "4a", 0.1093, 0.8004, 0.7591], ["H", "4a", 0.1475, 0.6392, 0.4898], ["H", "4a", 0.1975, 0.0122, 0.8078], ["O", "4a", 0.193, 0.8207, 0.8212], ["N", "4a", 0.0283, 0.2007, 0.1607], ["Br", "4a", 0.0613, 0.3943, 0.4776]], "relaxed_in": "r²SCAN+rVV10", "starting_structure": "a measured one from the Crystallography Open Database"}, "ground_state": {"method": "r²SCAN+rVV10", "program": "dft", "energy_above_hull_meV_per_atom": 320, "band_gap_eV": 3.61, "magnetic_order": "none"}, "notes_on_the_results": {"notes": ["With 2% less and more volume (steps of 0.02 in ln V), and the shape and atoms relaxed, the pressure changes by +0.26 and −0.22 GPa, which is a bulk modulus of 12.1 GPa. Each 1% of volume changes a by 0.10%, b by 0.21% and c by 0.68%.", "The r²SCAN+rVV10 gap changes by −25 meV when squeezed and by +19 meV when stretched, so dE/d ln V is 1.12 eV and dE/dP is −92.6 meV per GPa.", "The least direct gap changes by −14 meV when squeezed and by +13 meV when stretched, so its dE/d ln V is 0.67 eV and its dE/dP is −54.9 meV per GPa.", "A slope of under 1 eV in the volume is within the method's error, so even its sign is unsure."]}, "run_times": {"this_property": ["r²SCAN+rVV10 relaxation in a fixed cell, 8 runs (48 atoms, 84 k-points): from 31 s (4 steps) to 2.2 min (9 steps) on 16 vCPUs, summing to 8.4 min.", "r²SCAN+rVV10 single point with band energies, 3 runs (48 atoms, 20 k-points, bands at 27 k-points): 17 to 25 s each on 16 vCPUs (Intel Xeon), summing to 60 s.", "Together these used 2.5 vCPU-hours."]}}